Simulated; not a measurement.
{"formula": "Cs3SbSe3", "space_group": "P2_13", "property": "electric field gradients and quadrupole couplings", "method": {"name": "r²SCAN+rVV10", "program": "dft", "known_error": "In our tests on 74 crystals, 83 quadrupole couplings of various elements lay typically 10% from the measured ones, and within 25% four times in five, though small ones can be far off."}, "notes": ["The gradients are for atoms at rest. Vzz is the tensor's principal value of largest size. A coupling is the size of eQVzz/h, for the isotope's tabulated quadrupole moment Q (Stone, IAEA, INDC(NDS)-0833, 2021). A site's number counts its element's sites in the structure's order.", "Spin–orbit coupling is left out, which can move the gradients at and beside Sb. In our tests it moved some heavy elements' by next to nothing, and Bi's in Bi₂Se₃ by over half.", "The remaining notes are on the crystal's structure and ground state.", "The gap in r²SCAN+rVV10 is typically 20 to 30% too narrow, by our tests."], "values": {"sites": {"Cs1": {"Vzz_1e21_V_per_m2": -1.18, "asymmetry": 0.0, "isotope": "133Cs", "quadrupole_coupling_size_MHz": 0.097, "highest_NQR_line_MHz": 0.021}, "Cs2": {"Vzz_1e21_V_per_m2": -5.7, "asymmetry": 0.0, "isotope": "133Cs", "quadrupole_coupling_size_MHz": 0.472, "highest_NQR_line_MHz": 0.101}, "Cs3": {"Vzz_1e21_V_per_m2": 3.09, "asymmetry": 0.0, "isotope": "133Cs", "quadrupole_coupling_size_MHz": 0.256, "highest_NQR_line_MHz": 0.055}, "Sb": {"Vzz_1e21_V_per_m2": -23.6, "asymmetry": 0.0, "Vzz_axis": "along ⟨111⟩", "isotope": "121Sb", "quadrupole_coupling_size_MHz": 310, "highest_NQR_line_MHz": 93.1}, "Se": {"Vzz_1e21_V_per_m2": 34.6, "asymmetry": 0.1}}}, "structure": {"cell": {"a": 10.542}, "sites": [["Cs", "4a", 0.0707, 0.0707, 0.0707], ["Cs", "4a", 0.3119, 0.3119, 0.3119], ["Cs", "4a", 0.8187, 0.8187, 0.8187], ["Sb", "4a", 0.5289, 0.5289, 0.5289], ["Se", "12b", 0.0059, 0.2031, 0.3984]], "relaxed_in": "r²SCAN+rVV10", "starting_structure": "a measured one from the Crystallography Open Database"}, "ground_state": {"method": "r²SCAN+rVV10", "program": "dft", "energy_above_hull_meV_per_atom": 0, "magnetic_order": "none"}, "notes_on_the_results": {"notes": ["Among the atoms of Sb, Vzz lies along 4 different directions.", "By Löwdin's projections, Sb's p orbital along the axis of Vzz holds 1.10 electrons, and the two across it 0.80 each on average. These counts move charge from anions to cations, so they compare only between sites with like neighbours, and to about 0.03 electron. In our tests such counts followed large changes of a gradient, but not always those of about 10%."]}, "run_times": {"this_property": ["r²SCAN+rVV10 single point with electric field gradients (28 atoms, 32 k-points): 19 s on 16 vCPUs (AMD EPYC).", "r²SCAN+rVV10 single point (28 atoms, 32 k-points): 34 s on 16 vCPUs (AMD EPYC).", "Together these used 14 vCPU-minutes."]}}